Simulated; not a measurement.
{"series": "on several surfaces: H₂S replaces a surface NH₂ with SH, releasing NH₃", "what_changes": "the surface", "about": "These values are gathered from the members' own records, and the series may have further members that aren't given here. A pair of members is compared in the methods that have both. The methods disagree on it if two put it in opposite orders, each by more than any stated margin, and it's otherwise too close to tell if one is within that margin. Signs are counted likewise. A percentage is null where the mean size is within the margin. Agreement between methods doesn't show that they're right.", "quantities": [{"quantity": "the adsorption energy, in eV", "methods_and_checks": [{"for": ["GaN(10-10), with one NH₂ on each top Ga and one H on each top N"], "about": "Plane-wave PAW DFT on slabs in the DFT code, with no zero-point terms. A learned potential proposed the structures, r²SCAN+rVV10 converged them, and any other method is a single point on those. This sort of step hasn't been checked against measurements. Where 17 of our saddles' energies from the gas were set against experiments, mostly for small molecules on silicon and metals, r²SCAN+rVV10 was off by 0.38 eV on average (70% of their mean size), and too low in 16. On the same structures the error was 0.30 eV (55%) in rev-vdW-DF2, 0.28 eV (51%) in RPBE. RPBE has no dispersion term, so can put a state that dispersion binds, as it does a large adsorbed molecule, far too high. The methods' agreement is therefore also counted without it."}, {"for": ["β-Si₃N₄(10-10) with 4.5 NH₂ and 4.5 NH per nm²"], "about": "Plane-wave PAW DFT on slabs in the DFT code, with no zero-point terms. A learned potential proposed the structures, r²SCAN+rVV10 converged them, and any other method is a single point on those. This sort of step hasn't been checked against measurements. Where 17 of our saddles' energies from the gas were set against experiments, mostly for small molecules on silicon and metals, r²SCAN+rVV10 was off by 0.38 eV on average (70% of their mean size), and too low in 16. On the same structures the error was 0.30 eV (55%) in rev-vdW-DF2, 0.28 eV (51%) in RPBE. RPBE has no dispersion term, so can put a state that dispersion binds, as it does a large adsorbed molecule, far too high. The methods' agreement is therefore also counted without it. A value “on a cluster” is a hybrid's on the slab, corrected to the named method on a cluster that is cut from it, and so isn't independent of that hybrid's."}], "members": [{"member": "GaN(10-10), with one NH₂ on each top Ga and one H on each top N", "note": "Its own record lists a doubt. Its path starts with one bond already parted, for which no saddle was located. Its barrier is out of a deeper well, in which a bond has already changed.", "r²SCAN+rVV10": -0.41, "HSE06-D3(BJ)": -0.45, "rev-vdW-DF2": -0.35, "RPBE": 0.03, "ωB97M-V": -0.34}, {"member": "β-Si₃N₄(10-10) with 4.5 NH₂ and 4.5 NH per nm²", "r²SCAN+rVV10": -0.44, "CCSD(T) on a cluster": -0.38, "HSE06-D3(BJ)": -0.52, "rev-vdW-DF2": -0.44, "RPBE": 0.01, "ωB97M-V": -0.38}], "agreement": {"margin": 0.03, "all methods but RPBE and CCSD(T) on a cluster": {"on_each_member's_sign": {"agree": 2, "disagree": 0}, "on_each_pair's_order": {"agree": 0, "disagree": 0, "too_close_to_tell": 1}}, "all methods": {"on_each_member's_sign": {"agree": 0, "disagree": 0, "too_close_to_tell": 2}, "on_each_pair's_order": {"agree": 0, "disagree": 0, "too_close_to_tell": 1}}, "HSE06-D3(BJ) against r²SCAN+rVV10": {"on_each_member's_sign": {"agree": 2, "disagree": 0}, "on_each_pair's_order": {"agree": 0, "disagree": 0, "too_close_to_tell": 1}, "mean_difference": -0.06, "mean_absolute_difference_as_percent_of_the_mean_size": 14.1, "mean_absolute_difference_in_changes_between_members_as_percent_of_their_mean_size": 133.3}, "rev-vdW-DF2 against r²SCAN+rVV10": {"on_each_member's_sign": {"agree": 2, "disagree": 0}, "on_each_pair's_order": {"agree": 0, "disagree": 0, "too_close_to_tell": 1}, "mean_difference": 0.03, "mean_absolute_difference_as_percent_of_the_mean_size": 7.1, "mean_absolute_difference_in_changes_between_members_as_percent_of_their_mean_size": 200.0}, "ωB97M-V against r²SCAN+rVV10": {"on_each_member's_sign": {"agree": 2, "disagree": 0}, "on_each_pair's_order": {"agree": 0, "disagree": 0, "too_close_to_tell": 1}, "mean_difference": 0.065, "mean_absolute_difference_as_percent_of_the_mean_size": 15.3, "mean_absolute_difference_in_changes_between_members_as_percent_of_their_mean_size": 33.3}, "RPBE against r²SCAN+rVV10": {"on_each_member's_sign": {"agree": 0, "disagree": 0, "too_close_to_tell": 2}, "on_each_pair's_order": {"agree": 0, "disagree": 0, "too_close_to_tell": 1}, "mean_difference": 0.445, "mean_absolute_difference_as_percent_of_the_mean_size": 104.7, "mean_absolute_difference_in_changes_between_members_as_percent_of_their_mean_size": 33.3}}}, {"quantity": "the reaction energy, in eV", "methods_and_checks": [{"for": ["GaN(10-10), with one NH₂ on each top Ga and one H on each top N"], "about": "Plane-wave PAW DFT on slabs in the DFT code, with no zero-point terms. A learned potential proposed the structures, r²SCAN+rVV10 converged them, and any other method is a single point on those. This sort of step hasn't been checked against measurements. Where 17 of our saddles' energies from the gas were set against experiments, mostly for small molecules on silicon and metals, r²SCAN+rVV10 was off by 0.38 eV on average (70% of their mean size), and too low in 16. On the same structures the error was 0.30 eV (55%) in rev-vdW-DF2, 0.28 eV (51%) in RPBE. RPBE has no dispersion term, so can put a state that dispersion binds, as it does a large adsorbed molecule, far too high. The methods' agreement is therefore also counted without it."}, {"for": ["β-Si₃N₄(10-10) with 4.5 NH₂ and 4.5 NH per nm²"], "about": "Plane-wave PAW DFT on slabs in the DFT code, with no zero-point terms. A learned potential proposed the structures, r²SCAN+rVV10 converged them, and any other method is a single point on those. This sort of step hasn't been checked against measurements. Where 17 of our saddles' energies from the gas were set against experiments, mostly for small molecules on silicon and metals, r²SCAN+rVV10 was off by 0.38 eV on average (70% of their mean size), and too low in 16. On the same structures the error was 0.30 eV (55%) in rev-vdW-DF2, 0.28 eV (51%) in RPBE. RPBE has no dispersion term, so can put a state that dispersion binds, as it does a large adsorbed molecule, far too high. The methods' agreement is therefore also counted without it. A value “on a cluster” is a hybrid's on the slab, corrected to the named method on a cluster that is cut from it, and so isn't independent of that hybrid's."}], "members": [{"member": "GaN(10-10), with one NH₂ on each top Ga and one H on each top N", "note": "Its own record lists a doubt. Its barrier is out of a deeper well, in which a bond has already changed.", "r²SCAN+rVV10": -0.68, "HSE06-D3(BJ)": -0.79, "rev-vdW-DF2": -0.65, "RPBE": -0.58, "ωB97M-V": -0.62}, {"member": "β-Si₃N₄(10-10) with 4.5 NH₂ and 4.5 NH per nm²", "r²SCAN+rVV10": 0.07, "HSE06-D3(BJ)": -0.03, "rev-vdW-DF2": 0.06, "RPBE": 0.08, "ωB97M-V": 0.19}], "agreement": {"margin": 0.03, "all methods but RPBE": {"on_each_member's_sign": {"agree": 1, "disagree": 0, "too_close_to_tell": 1}, "on_each_pair's_order": {"agree": 1, "disagree": 0}}, "all methods": {"on_each_member's_sign": {"agree": 1, "disagree": 0, "too_close_to_tell": 1}, "on_each_pair's_order": {"agree": 1, "disagree": 0}}, "HSE06-D3(BJ) against r²SCAN+rVV10": {"on_each_member's_sign": {"agree": 1, "disagree": 0, "too_close_to_tell": 1}, "on_each_pair's_order": {"agree": 1, "disagree": 0}, "mean_difference": -0.105, "mean_absolute_difference_as_percent_of_the_mean_size": 28.0, "mean_absolute_difference_in_changes_between_members_as_percent_of_their_mean_size": 1.3}, "rev-vdW-DF2 against r²SCAN+rVV10": {"on_each_member's_sign": {"agree": 2, "disagree": 0}, "on_each_pair's_order": {"agree": 1, "disagree": 0}, "mean_difference": 0.01, "mean_absolute_difference_as_percent_of_the_mean_size": 5.3, "mean_absolute_difference_in_changes_between_members_as_percent_of_their_mean_size": 5.3}, "ωB97M-V against r²SCAN+rVV10": {"on_each_member's_sign": {"agree": 2, "disagree": 0}, "on_each_pair's_order": {"agree": 1, "disagree": 0}, "mean_difference": 0.09, "mean_absolute_difference_as_percent_of_the_mean_size": 24.0, "mean_absolute_difference_in_changes_between_members_as_percent_of_their_mean_size": 8.0}, "RPBE against r²SCAN+rVV10": {"on_each_member's_sign": {"agree": 2, "disagree": 0}, "on_each_pair's_order": {"agree": 1, "disagree": 0}, "mean_difference": 0.055, "mean_absolute_difference_as_percent_of_the_mean_size": 14.7, "mean_absolute_difference_in_changes_between_members_as_percent_of_their_mean_size": 12.0}}}]}